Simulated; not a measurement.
{"formula": "Ca4PdAu3", "space_group": "Pmm2", "property": "electric field gradients and quadrupole couplings", "method": {"name": "r²SCAN", "program": "our DFT code", "known_error": "These runs use's own PAW data, which differ from the ground state's."}, "notes": ["The gradients are for atoms at rest. Vzz is the tensor's principal value of largest size. A coupling is the size of eQVzz/h, for the isotope's tabulated quadrupole moment Q (Stone, IAEA, INDC(NDS)-0833, 2021). A site's number counts its element's sites in the structure's order.", "Spin–orbit coupling is left out, which can move the gradients at and beside Au. In our tests it moved some heavy elements' by next to nothing, and Bi's in Bi₂Se₃ by over half."], "caution": "Some of these results are doubtful; see the notes after them.", "structure": {"cell": {"a": 4.015, "b": 4.524, "c": 10.911}, "sites": [["Ca", "1a", 0, 0, 0], ["Ca", "1b", 0, 0.5, 0.2891], ["Ca", "1c", 0.5, 0, 0.5122], ["Ca", "1d", 0.5, 0.5, 0.7845], ["Pd", "1a", 0, 0, 0.7238], ["Au", "1b", 0, 0.5, 0.5697], ["Au", "1c", 0.5, 0, 0.2269], ["Au", "1d", 0.5, 0.5, 0.0666]], "relaxed_in": "r²SCAN", "starting_structure": "a calculated one from the Open Quantum Materials Database"}, "values": {"sites": {"Ca1": {"Vzz_1e21_V_per_m2": -0.2, "asymmetry": 0.66, "isotope": "43Ca", "quadrupole_coupling_size_MHz": 0.2, "highest_NQR_line_MHz": 0.041}, "Ca2": {"Vzz_1e21_V_per_m2": -0.5, "asymmetry": 0.16, "isotope": "43Ca", "quadrupole_coupling_size_MHz": 0.491, "highest_NQR_line_MHz": 0.105}, "Ca3": {"Vzz_1e21_V_per_m2": -0.53, "asymmetry": 0.17, "isotope": "43Ca", "quadrupole_coupling_size_MHz": 0.525, "highest_NQR_line_MHz": 0.112}, "Ca4": {"Vzz_1e21_V_per_m2": -0.72, "asymmetry": 0.72, "isotope": "43Ca", "quadrupole_coupling_size_MHz": 0.712, "highest_NQR_line_MHz": 0.144}, "Pd": {"Vzz_1e21_V_per_m2": -4.34, "asymmetry": 0.62, "isotope": "105Pd", "quadrupole_coupling_size_MHz": 69.3, "highest_NQR_line_MHz": 19.5}, "Au1": {"Vzz_1e21_V_per_m2": 16.0, "asymmetry": 0.6, "Vzz_axis": "along a", "isotope": "197Au", "quadrupole_coupling_size_MHz": 211, "highest_NQR_line_MHz": 112}, "Au2": {"Vzz_1e21_V_per_m2": 14.4, "asymmetry": 0.48, "Vzz_axis": "along a", "isotope": "197Au", "quadrupole_coupling_size_MHz": 190, "highest_NQR_line_MHz": 98.8}, "Au3": {"Vzz_1e21_V_per_m2": 13.0, "asymmetry": 0.91, "Vzz_axis": "along a", "isotope": "197Au", "quadrupole_coupling_size_MHz": 172, "highest_NQR_line_MHz": 97.3}}}, "ground_state": {"method": "r²SCAN", "program": "our DFT code", "energy_above_hull_meV_per_atom": 2, "magnetic_order": "none"}, "notes_on_the_results": {"notes": ["By Löwdin's projections in our DFT code, Au1's d orbitals hold 9.70 electrons, and dxy + dx²−y² − (dxz + dyz)/2 − dz² is −0.01, with z along the axis of Vzz; Au2's d orbitals hold 9.72 electrons, and dxy + dx²−y² − (dxz + dyz)/2 − dz² is −0.01, with z along the axis of Vzz; Au3's d orbitals hold 9.72 electrons, and dxy + dx²−y² − (dxz + dyz)/2 − dz² is −0.01, with z along the axis of Vzz. These counts move charge from anions to cations, so they compare only between sites with like neighbours, and to about 0.03 electron. A positive imbalance makes Vzz more positive, but uneven p orbitals, which aren't counted, often outweigh it.", "The gradient at Pd is what is left of large parts that cancel. In our repeats of gradients over 0.3 × 10²¹ V/m² that passed our other checks, our DFT code's and VASP's sizes differed by over a quarter at 3 of 36 sites of Pd.", "The gradient at Au1, Au2 and Au3 is less sure than the known error says. Those of linear gold(I) were 11 to 38% too small, and those of square-planar gold(III) up to 1.9 mm/s off, most of all where the measured one is near zero.", "At Ca1, Ca2, Ca3, Ca4 and Pd, a coarser mesh of k-points may change the gradient by up to a quarter, or by 0.04 × 10²¹ V/m² where it is small.", "Where the asymmetry is near 1, Vzz's sign and axis say little."]}, "run_times": {"this_property": ["Our DFT code, r²SCAN single point with electric field gradients (8 atoms, 1,950 k-points): 5.5 min on 4 vCPUs (Intel Xeon).", "Our DFT code, r²SCAN single point with electric field gradients on a coarser k-mesh as a check (8 atoms, 880 k-points): 1.9 min on 4 vCPUs (Intel Xeon).", "Our DFT code, r²SCAN single point (8 atoms, 432 k-points): 52 s on 4 vCPUs (AMD EPYC).", "Together these used 33 vCPU-minutes."]}}